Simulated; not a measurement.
{"formula": "VCr2Pt9", "space_group": "P4/mmm", "property": "magnetic ground state among collinear orders", "method": {"name": "r²SCAN", "program": "dft", "known_error": "On metals of V to Ni other than oxides and halides in our tests, it told rightly whether a magnet has a net moment or is an antiferromagnet in 82 of 96, made strong magnets' net moments 14% too large on average, and gave moments to 13 of 22 that have no magnetic order. Its competing phases and elements may have used any of our builds. Put on one zero, their energies agreed within 0.13 meV per atom in nine of ten, but about one magnetic run in fifty ended in another state."}, "notes": ["The moments are spins alone, and a site's is that within a sphere whose radius is about 0.4 of its atom's shortest bond.", "A label such as Pt1 counts that element's sites, in the structure's order.", "The values with spin–orbit coupling rest on a further run, with no atom moved and the spins started along c. All the others leave it out.", "The polarisation is averaged over about 0.1 eV.", "Moments that are too large can reverse the polarisation's sign, as they do in iron.", "r²SCAN puts the magnetic metals Cr, Fe and Co too low in energy beside many of their compounds, so one that has been made can seem unstable, most of all where that element is among its competing phases.", "In our tests r²SCAN made most magnetic metals' net moments too large, a few by over half. A weak moment can be several times too large, and even a large one may not be real."], "caution": "Some of these results are doubtful; see the notes after them.", "structure": {"cell": {"a": 3.893, "c": 11.703}, "sites": [["V", "1a", 0, 0, 0], ["Cr", "2g", 0, 0, 0.336], ["Pt", "1c", 0.5, 0.5, 0], ["Pt", "2e", 0, 0.5, 0.5], ["Pt", "2h", 0.5, 0.5, 0.3318], ["Pt", "4i", 0, 0.5, 0.164]], "relaxed_in": "r²SCAN", "starting_structure": "a calculated one from the Alexandria database"}, "values": {"magnetic_order": "ferromagnetic", "kind_of_order_is_decided_in_this_method": true, "net_moment_μB_per_formula_unit": 7.09, "magnetisation_T": 0.47, "site_moments_μB": {"V": 1.41, "Cr": 3.15, "Pt1": -0.14, "Pt2": -0.08, "Pt3": -0.1, "Pt4": -0.1}, "spin_polarisation_at_fermi_level_percent": 53, "with_spin_orbit": {"sizes_of_spin_moments_μB": {"V": 1.42, "Cr": 3.15, "Pt": 0.1}, "net_spin_moment_μB_per_formula_unit": 7.09}, "without_it_on_the_same_k_points": {"sizes_of_spin_moments_μB": {"V": 1.41, "Cr": 3.14, "Pt": 0.12}, "net_spin_moment_μB_per_formula_unit": 6.92}, "list_of_orders": [{"order": "parallel spins", "energy_meV_per_magnetic_atom": 0}, {"order": "Cr opposed to V (spins opposed in none of the Cr–Cr pairs at 3.84 Å, none of the V–V pairs at 3.89 Å and all of the Cr–V pairs at 3.93 Å)", "energy_meV_per_magnetic_atom": 17.4}, {"order": "spins opposed in half of the Cr–Cr pairs at 3.84 Å, none of the V–V pairs at 3.89 Å and half of the Cr–V pairs at 3.93 Å", "energy_meV_per_magnetic_atom": 23}, {"order": "spins opposed in all of the Cr–Cr pairs at 3.84 Å, all of the V–V pairs at 3.89 Å and all of the Cr–V pairs at 3.93 Å", "energy_meV_per_magnetic_atom": 27}]}, "ground_state": {"method": "r²SCAN", "program": "dft", "energy_above_hull_meV_per_atom": 2}, "notes_on_the_results": {"notes": ["By their coarse meshes of k-points, the list's energies can be several meV off.", "This is the lowest state found from 14 collinear starts. The list's distances and energies, per V or Cr atom, are from rougher runs with fewer k-points, on the structure relaxed from parallel spins. With the two compared states relaxed and with the full k-points, the best other state lies 9.6 meV per V or Cr atom higher. The list leaves out further states, from +36 up."]}}